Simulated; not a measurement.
{"formula": "InGaS3", "space_group": "Cmc2_1", "property": "electronic permittivity and Born charges", "method": {"name": "HSE06 perturbation theory, with the ions held, on the structure from r²SCAN+rVV10", "program": "dft", "known_error": "In our tests of HSE06 on 19 crystals without moments, the electronic permittivity was typically 2% from the measured one, and at worst 35% too low."}, "notes": ["Those differ slightly, which adds to the error of any difference between the runs, and can by itself fail a check.", "The indices and the reflectance, at normal incidence, hold well below the gap and above the vibrations, and the polarisability is by Clausius and Mossotti's relation. A single permittivity is a mean over directions, and the single index and the reflectance follow from the mean electronic permittivity. The principal indices are listed lowest first, and the birefringence is their spread.", "Tensors have x along a and y in the plane of a and b, and a Born tensor is that of the atom at its site's listed position, with a row for each direction of the field. An element's sites are numbered in the structure's order.", "The structure's stability wasn't tested in HSE06.", "The remaining notes are on the crystal's structure and ground state.", "The gap in r²SCAN+rVV10 is typically 20 to 30% too narrow, by our tests."], "caution": "Some of these results are doubtful; see the notes after them.", "structure": {"cell": {"a": 3.763, "b": 19.235, "c": 6.157}, "sites": [["In", "4a", 0, 0.1667, 0], ["Ga", "4a", 0, 0.3856, 0.0555], ["S", "4a", 0, 0.0646, 0.7064], ["S", "4a", 0, 0.2797, 0.2402], ["S", "4a", 0, 0.3969, 0.6948]], "relaxed_in": "r²SCAN+rVV10", "starting_structure": "a calculated one from the Materials Project"}, "values": {"electronic_permittivity": 5.71, "refractive_index": 2.39, "principal_refractive_indices": [2.203, 2.467, 2.486], "birefringence": 0.283, "reflectance_below_the_gap": 0.168, "electronic_polarisability_Å3_per_formula_unit": 16.2, "electronic_permittivity_tensor": [[6.09, 0, 0], [0, 4.85, 0], [0, 0, 6.18]], "born_charges_e": [{"site": "In", "mean": 3.43, "tensor": [[3.86, 0, 0], [0, 2.62, 0.33], [0, 0.23, 3.81]]}, {"site": "Ga", "mean": 2.55, "tensor": [[2.9, 0, 0], [0, 1.63, -0.12], [0, -0.48, 3.12]]}, {"site": "S1", "mean": -1.85, "tensor": [[-2.69, 0, 0], [0, -1.07, -0.15], [0, -0.32, -1.79]]}, {"site": "S2", "mean": -2.16, "tensor": [[-2.01, 0, 0], [0, -2.15, -0.26], [0, -0.31, -2.32]]}, {"site": "S3", "mean": -1.97, "tensor": [[-2.06, 0, 0], [0, -1.03, -0.38], [0, -0.33, -2.82]]}]}, "ground_state": {"method": "r²SCAN+rVV10", "program": "dft", "energy_above_hull_meV_per_atom": 0, "magnetic_order": "none"}, "notes_on_the_results": {"notes": ["The field's k-mesh was a little too coarse. So HSE06's response is corrected by two thirds of the change that r²SCAN shows from that mesh to a converged one, since HSE06's electronic permittivity changed by about that share in our tests. Uncorrected, the mean electronic permittivity is 5.55.", "Light that passes straight through the layers has indices of 2.467 and 2.486, which differ by 0.019."]}, "run_times": {"this_property": ["HSE06 single point (10 atoms, 20 k-points): 10 s on 16 vCPUs (AMD EPYC).", "HSE06 DFPT permittivity and Born charges with their ground state (10 atoms, 20 k-points): 4.6 min on 16 vCPUs (Intel Xeon 6975P-C).", "r²SCAN DFPT permittivity and Born charges with their ground state (10 atoms, 20 k-points): 74 s on 4 vCPUs (AMD EPYC).", "r²SCAN DFPT permittivity and Born charges with their ground state (10 atoms, 60 k-points, further k-points of its own for the field's response): 32 s on 4 vCPUs (AMD EPYC 9R45).", "Together these used 84 vCPU-minutes."]}}